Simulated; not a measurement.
{"series": "AlH(CH3)2Br* + TiBr3* → Al(CH3)2Br* + TiHBr3*, on the clean faces of conductors", "what_changes": "the face", "about": "These values are gathered from the members' own records, and the series may have further members that aren't given here. A pair of members is compared in the methods that have both. The methods disagree on it if two put it in opposite orders, each by more than any stated margin, and it's otherwise too close to tell if one is within that margin. Signs are counted likewise. A percentage is null where the mean size is within the margin. Agreement between methods doesn't show that they're right.", "quantities": [{"quantity": "the reaction's energy, in eV", "methods_and_checks": ["Plane-wave PAW DFT. rev-vdW-DF2 made the structures and vibrations, from starts that learned potentials proposed, and r²SCAN+rVV10, optB88-vdW and RPBE are single points on those structures. optB88-vdW is close kin to rev-vdW-DF2, so their agreement shows little, and RPBE has no dispersion, so it binds large fragments too weakly. A star marks what is adsorbed. Each fragment is alone in its cell on a clean face, where a film that grows is crowded and rough. Energies are electronic, with no zero-point energy unless they say so. Against 9 binding energies of H, O and small molecules on Ru, Rh and Ir, derived from measurements, the mean absolute error was 0.33 eV (29% of the mean size) in rev-vdW-DF2, 0.49 (43%) in r²SCAN+rVV10, 0.33 (29%) in optB88-vdW and 0.29 (25%) in RPBE. In rev-vdW-DF2, all of them were too strong. RPBE's error is mostly that of NH₃ and two alkanes, which it binds too weakly or not at all. In rev-vdW-DF2, 7 differences between them of over 0.2 eV (0.61 on average) were 25% off, and 100% had the right sign. So rev-vdW-DF2 missed our pass mark (0.2 eV and 25%, with differences under 50% off and 85% right in sign). Trends between faces are barely tested. No measured case had a halogen, a precursor or a large ligand, or was on Mo or a compound. In all 26 whole reactions that were checked against tabulated enthalpies (of metal halides, carbonyls and RuO₄), all four methods put the way from the gaseous precursor to the film too far uphill, by a mean 1.6 to 1.9 eV a molecule (47% to 57% of the mean size). Their spread doesn't show this error, and how it's shared among the steps is unknown."], "members": [{"member": "Al₃Ti(110)", "note": "TiBr3* has a moment in r²SCAN+rVV10 that differs from rev-vdW-DF2's by over 2 μB, so that energy may include the slab's own magnetism. TiBr3* had the program's warning on its electronic state: unconfirmed state. ", "rev-vdW-DF2": -0.24, "r²SCAN+rVV10": -0.04, "optB88-vdW": -0.25, "RPBE": -0.27}, {"member": "γ-TiAl(110)", "note": "AlH(CH3)2Br* is 0.21 eV higher in rev-vdW-DF2 in the lowest pose found with no bond past the usual limit. TiBr3* has a moment, but r²SCAN+rVV10 would make the whole slab a magnet. So that method ran without spin, and its energy includes rev-vdW-DF2's change with spin, of -0.00 eV. TiBr3* has a moment in RPBE that differs from rev-vdW-DF2's by over 2 μB, so that energy may include the slab's own magnetism.", "rev-vdW-DF2": -0.43, "r²SCAN+rVV10": -0.41, "optB88-vdW": -0.48, "RPBE": -0.5}]}, {"quantity": "the barrier, as the rise from the reactants to the highest of them, the top and the products, in eV"}]}